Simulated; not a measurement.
{"formula": "RaFe2CmO5", "space_group": "P4/mmm", "property": "magnetic ground state among collinear orders", "method": {"name": "r²SCAN+U (U = 2.5 eV on Fe)", "program": "dft", "known_error": "On oxides and halides with a U in our tests, it told rightly whether a magnet has a net moment or is an antiferromagnet in 158 of 184, missed measured ordered moments by 0.3 μB on average, and gave an order to 10 of 11 that really have none."}, "notes": ["The moments are spins alone, and a site's is that within a sphere whose radius is about 0.4 of its atom's shortest bond.", "A label such as O1 counts that element's sites, in the structure's order.", "The values with spin–orbit coupling rest on a further run, with no atom moved and the spins started along c. All the others leave it out.", "Nearly all the compounds of Cm and Ra from which the hull is built are copies of like elements' compounds, so a missing competing phase is likelier than usual."], "caution": "Some of these results are doubtful; see the notes after them.", "structure": {"cell": {"a": 3.993, "c": 7.692}, "sites": [["Ra", "1a", 0, 0, 0], ["Fe", "2h", 0.5, 0.5, 0.2656], ["Cm", "1b", 0, 0, 0.5], ["O", "1c", 0.5, 0.5, 0], ["O", "4i", 0, 0.5, 0.3075]], "relaxed_in": "r²SCAN+U (U = 2.5 eV on Fe)", "starting_structure": "a guess, made by putting other elements into another crystal's structure, with its cell estimated from like compounds, by learned potentials and a fit to DFT's volumes"}, "values": {"magnetic_order": "antiferromagnetic", "kind_of_order_is_decided_in_this_method": true, "net_moment_μB_per_formula_unit": 0.0, "site_moments_μB": {"Fe": [3.67, -3.67], "Cm": [6.52, -6.52], "O1": [0.22, -0.22]}, "with_spin_orbit": {"sizes_of_spin_moments_μB": {"Fe": 3.67, "Cm": 6.34, "O": {"from": 0.0, "to": 0.22}}}, "without_it_on_the_same_k_points": {"sizes_of_spin_moments_μB": {"Fe": 3.67, "Cm": 6.52, "O": {"from": 0.0, "to": 0.22}}}, "list_of_orders": [{"order": "the ground state's order (spins opposed in half of the Cm–Fe pairs at 3.36 Å, none of the Fe–Fe pairs at 3.62 Å, all at 4.01 Å and none at 4.07 Å)", "energy_meV_per_magnetic_atom": -86}, {"order": "spins opposed in half of the Cm–Fe pairs at 3.36 Å, none of the Fe–Fe pairs at 3.62 Å, all at 4.01 Å and all at 4.07 Å", "energy_meV_per_magnetic_atom": -78}, {"order": "spins opposed in half of the Cm–Fe pairs at 3.36 Å, all of the Fe–Fe pairs at 3.62 Å, all at 4.01 Å and none at 4.07 Å", "energy_meV_per_magnetic_atom": -73}, {"order": "Cm opposed to Fe (spins opposed in all of the Cm–Fe pairs at 3.36 Å, none of the Fe–Fe pairs at 3.62 Å, none at 4.01 Å and none at 4.07 Å)", "energy_meV_per_magnetic_atom": -28}, {"order": "parallel spins", "energy_meV_per_magnetic_atom": 0}]}, "ground_state": {"method": "r²SCAN+U", "program": "dft", "energy_above_hull_meV_per_atom": 22}, "notes_on_the_results": {"notes": ["By their coarse meshes of k-points, the list's energies can be several meV off.", "The crystal lies 22 meV per atom above another structure of this formula, one built by analogy with a form of BaNdFe₂O₅, in space group Pmma.", "The lowest calculated mixture of competing phases rests on the fitted energy of Fe, with which that metal's compounds are usually off by 0.1 eV for each of its atoms, and seldom by over 0.3. Alloys and other metal-rich compounds of Fe are left out in r²SCAN+U, and one of them might lower the mixture.", "Spins are opposed in half of the Cm–Fe pairs at 3.35 Å and in none of the Fe–Fe pairs at 3.61 Å. The spins form alternating (110) layers, 2.8 Å apart. The pairs that O bridges at over 140° are Fe–O–Fe at 3.99 Å (162°), all opposed; and Fe–O–Fe at 4.09 Å (180°), all parallel.", "This is the lowest state found from 14 collinear starts. The list's distances and energies, per Fe or Cm atom, are from rougher runs with fewer k-points, on the structure relaxed from parallel spins. With the two compared states relaxed and with the full k-points, this state lies 89 meV per Fe or Cm atom below parallel spins. The list leaves out further states, from −56 up.", "The electrons with a U may settle in several states, and this is the lowest that a search found in this cell.", "The crystal comes out as a metal with its U, which suits insulators: a U favours moments, and an order of charges or orbitals that would open a gap can be missed."]}}